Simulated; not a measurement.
{"formula": "MnPt9Sn2", "space_group": "P4/mmm", "property": "electric field gradients and quadrupole couplings", "method": {"name": "r²SCAN", "program": "dft", "known_error": "These runs use the DFT code's usual PAW data, as the ground state did."}, "notes": ["The gradients are for atoms at rest. Vzz is the tensor's principal value of largest size. A site's number counts its element's sites in the structure's order.", "Spin–orbit coupling is left out, which can move the gradients at and beside Pt and Sn. In our tests it moved some heavy elements' by next to nothing, and Bi's in Bi₂Se₃ by over half.", "The gradients are those of the magnetic state, whose order, uneven filling of the orbitals or slight distortion can give a site a gradient or an asymmetry that the structure's symmetry forbids. Where it makes a site's atoms differ, the largest is given.", "The remaining notes are on the crystal's structure and ground state.", "r²SCAN can give a metal moments that are too large, or that the real one lacks, and can choose the wrong order."], "caution": "Some of these results are doubtful; see the notes after them.", "values": {"sites": {"Mn": {"Vzz_1e21_V_per_m2": null}, "Pt1": {"Vzz_1e21_V_per_m2": -2.63, "asymmetry": 0.0, "Vzz_axis": "along c"}, "Pt2": {"Vzz_1e21_V_per_m2": -15.3, "asymmetry": 0.07, "Vzz_axis": "at right angles to c"}, "Pt3": {"Vzz_1e21_V_per_m2": -15.6, "asymmetry": 0.0, "Vzz_axis": "along c"}, "Pt4": {"Vzz_1e21_V_per_m2": -8.63, "asymmetry": 0.04, "Vzz_axis": "at right angles to c"}, "Sn": {"Vzz_1e21_V_per_m2": 0.92, "asymmetry": 0.0}}}, "structure": {"cell": {"a": 3.984, "c": 11.998}, "sites": [["Mn", "1a", 0, 0, 0], ["Pt", "1c", 0.5, 0.5, 0], ["Pt", "2e", 0, 0.5, 0.5], ["Pt", "2h", 0.5, 0.5, 0.3317], ["Pt", "4i", 0, 0.5, 0.1598], ["Sn", "2g", 0, 0, 0.3273]], "relaxed_in": "r²SCAN", "starting_structure": "a calculated one from the Alexandria database"}, "ground_state": {"method": "r²SCAN", "program": "dft", "energy_above_hull_meV_per_atom": 8, "magnetic_order": "ferromagnetic"}, "notes_on_the_results": {"notes": ["In 10²¹ V/m², Vzz comes out as −0.07 (asymmetry 0.00) at Mn. That isn't given as a value, since it changes much with the k-points.", "By Löwdin's projections in the DFT code, Pt2's d orbitals hold 9.05 electrons, and dxy + dx²−y² − (dxz + dyz)/2 − dz² is +0.03, with z along the axis of Vzz; Pt3's d orbitals hold 9.07 electrons, and dxy + dx²−y² − (dxz + dyz)/2 − dz² is +0.01, with z along the axis of Vzz; Pt4's d orbitals hold 9.03 electrons, and dxy + dx²−y² − (dxz + dyz)/2 − dz² is +0.07, with z along the axis of Vzz. These counts move charge from anions to cations, so they compare only between sites with like neighbours, and to about 0.03 electron. A positive imbalance makes Vzz more positive, but uneven p orbitals, which aren't counted, often outweigh it.", "The gradient at Pt1, Pt2, Pt3 and Pt4 is what is left of large parts that cancel.", "At Sn, a coarser mesh of k-points may change the gradient by up to a quarter, or by 0.04 × 10²¹ V/m² where it is small.", "We haven't compared a gradient at Pt1, Pt2, Pt3 and Pt4 with measurement, so the known error doesn't cover it."]}, "run_times": {"this_property": ["r²SCAN single point with electric field gradients (12 atoms, 972 k-points, spin-polarised): 44 s on 16 vCPUs (Intel Xeon).", "r²SCAN single point with electric field gradients on a coarser k-mesh as a check (12 atoms, 486 k-points, spin-polarised): 2.3 min on 4 vCPUs (Intel Xeon).", "r²SCAN single point (12 atoms, 648 k-points, spin-polarised): 48 s on 16 vCPUs (AMD EPYC).", "Together these used 34 vCPU-minutes."]}}